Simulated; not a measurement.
{"step": "Ta(HBr)(NH)* → Ta(NH)* + HBr*", "face": "ε-TaN(10-11)", "about": "Part of a network of reactions for the thermal atomic layer deposition of TaN on itself. The slab was cut from the crystal at rev-vdW-DF2's lattice (a = 5.210, c = 2.913 Å), and is 9.2 Å thick, with its lowest 58% of atoms held and N outermost. In rev-vdW-DF2 it had the lowest surface energy of 12 endings with the film's own formula, of 4 low-index faces that aren't polar, each in its smallest cell. In rev-vdW-DF2's tests of this slab with Cl, CO and an adatom, a finer k-mesh than the energies' moved an energy of adsorption by up to 0.02 eV (0.7%), a wider cell (where the site was the same) by 0.006 eV (0.3%), and more held layers by 0.03 eV (1.1%), where the percentages are of those energies' mean size. Vibrations are taken on a rigid slab, so by the reduced mass the stretch of a bond to one of its N, other than H's, can be a quarter or more too low. The film is taken to be this form of the crystal, though it may grow in another, or be amorphous.", "method": "Plane-wave PAW DFT in our DFT code. rev-vdW-DF2 made the structures and vibrations, from starts that learned potentials proposed, and r²SCAN+rVV10, optB88-vdW and RPBE are single points on those structures. optB88-vdW is close kin to rev-vdW-DF2, so their agreement shows little, and RPBE has no dispersion, so it binds large fragments too weakly. A star marks what is adsorbed. Each fragment is alone in its cell on a clean face, where a film that grows is crowded and rough. Energies are electronic, with no zero-point energy unless they say so. The slab is Ta48N48, with its lowest 56 atoms held, in a cell of 1.12 nm² by 27.5 Å, with a dipole correction. Its k-mesh is 2×2 shifted for structures and 3×3 shifted for energies, which are extrapolated from a Gaussian smearing of 0.2 eV. Each energy had a search for lower electronic states. rev-vdW-DF2's also tested for a magnet, and the other methods have spin only where it found one. Wavenumbers are with the slab held still, so by the reduced mass the stretch of a bond to one of its atoms is too low, by up to about half where that atom is much the lighter. Reactants and products are each at their lowest found, and apart, from runs that aren't among those timed here. Atoms count as bonded within 1.22 times the sum of their covalent radii plus 0.1 Å, and hollows of different stacking aren't told apart.", "search": "The learned potential PET-MAD began 18 scans and 40 guesses with the bonds half made, and refined the lowest, which it also tried at 24 other places. Another learned potential climbed from 32 copies of the lowest tops. DFT tried 2 of the lowest paths, and a lower one may exist. Moves between sites and conformers are taken to be faster than the step. One calculator jumped between all these structures, which is the likely cause of any warning on its trajectory's energy.", "known_errors": ["Against 15 barriers of small molecules on Ru, Rh, Ir and NiAl, derived from measurements (three are those of functionals that match molecular beams, one of them RPBE), the mean absolute error was 0.41 eV (46% of the mean size) in rev-vdW-DF2, 0.50 (55%) in r²SCAN+rVV10, 0.35 (39%) in optB88-vdW and 0.16 (18%) in RPBE. On average rev-vdW-DF2 put the 7 from the gas 0.56 eV (77%) too low, the 5 splittings on the surface 0.29 eV (31%) too low and the 3 recombinations 0.28 eV (22%) too high. In rev-vdW-DF2, 29 differences between them of over 0.2 eV (0.87 on average) were 58% off, and 86% had the right sign. So rev-vdW-DF2 missed our pass mark (0.2 eV and 25%, with differences under 50% off and 85% right in sign). RPBE met it. Trends between faces are barely tested. No measured case had a halogen, a precursor or a large ligand, or was on Mo or a silicide.", "In all 26 whole reactions that were checked against tabulated enthalpies (of metal halides, carbonyls and RuO₄), all four methods put the way from the gaseous precursor to the film too far uphill, by a mean 1.6 to 1.9 eV a molecule (47% to 57% of the mean size). Their spread doesn't show this error, and how it's shared among the steps is unknown.", "A random 162 steps were searched again on PET-MAD alone, about three times as hard and from another seed. In rev-vdW-DF2 its top was over 0.1 eV lower (about 14% of a typical barrier) in 24, and that much higher in 11. Only 10 of the lower ones were converged saddles that lead to the products, and those were at most 0.5 eV lower.", "As a test of the program alone, VASP made r²SCAN+rVV10 single points on the same structures for 1099 steps of smaller fragments without spin. Its barriers differed from our DFT code's by a mean 0.004 eV (0.6% of their mean size), and by at most 0.03."], "outcome": "The top is a saddle that was converged on DFT's forces, with a negative curvature along its mode. DFT relaxations from its two sides gave the structures before and after it. Those could stop at 0.05 eV/Å, so either may be a shelf and no true minimum.", "top_above_the_reactants_eV": {"rev-vdW-DF2": 0.15, "r²SCAN+rVV10": 0.16, "optB88-vdW": 0.12, "RPBE": 0.29, "range": "0.17 eV, 94% of their mean size (0.04 eV without RPBE)"}, "reaction_energy_eV": {"rev-vdW-DF2": -0.22, "r²SCAN+rVV10": -0.21, "optB88-vdW": -0.24, "RPBE": 0.02, "range": "0.26 eV, 151% of their mean size (0.03 eV without RPBE)", "signs": "too near zero to tell"}, "rates": {"about": "By transition-state theory, at kT/h over the highest in free energy of the top and the two sides, with no tunnelling, diffusion or count of equivalent paths. Where two fragments meet, a constant is per site, and is to be multiplied by both coverages. The adsorbate's atoms vibrate harmonically on a rigid slab, with imaginary modes and those under 50 cm⁻¹ raised to that, which understates the entropy of what is loosely bound.", "°C": [200, 300, 400], "forward": {"rev-vdW-DF2_zero_point_change_to_the_top_eV": 0.01, "rev-vdW-DF2_prefactor_over_the_top_at_300_°C_per_s": "3.9e+12", "log10_rate_constant_per_s": {"rev-vdW-DF2": [10.9, 11.2, 11.4], "r²SCAN+rVV10": [10.8, 11.2, 11.4], "optB88-vdW": [11.2, 11.5, 11.7], "RPBE": [9.4, 10.0, 10.4], "range": [1.8, 1.5, 1.3], "range_without_RPBE": [0.4, 0.3, 0.3]}}, "backward": {"rev-vdW-DF2_zero_point_change_to_the_top_eV": 0.0, "rev-vdW-DF2_prefactor_over_the_top_at_300_°C_per_s": "4.4e+12", "log10_rate_constant_per_s": {"rev-vdW-DF2": [8.7, 9.4, 9.9], "r²SCAN+rVV10": [8.6, 9.4, 9.9], "optB88-vdW": [8.8, 9.5, 10.0], "RPBE": [9.6, 10.2, 10.6], "range": [1.0, 0.8, 0.7], "range_without_RPBE": [0.2, 0.1, 0.1]}}}, "in_rev-vdW-DF2": {"apart": {"Ta(HBr)(NH)*": "Ta to 1 N and 4 Ta; N to 2 Ta", "Ta(NH)*": "Ta to 1 N and 4 Ta; N to 2 Ta", "HBr*": "Br to 1 Ta"}, "along_the_path": {"before": {"eV_against_the_top_on_the_structures_mesh": -0.06, "parting_Ta1–Br2_Å": 2.82, "bonded": "Ta to 1 N and 4 Ta; N to 2 Ta"}, "top": {"eV_against_the_top_on_the_structures_mesh": 0.0, "parting_Ta1–Br2_Å": 3.28, "bonded": "Ta to 1 N and 4 Ta; N to 2 Ta"}, "after": {"eV_against_the_top_on_the_structures_mesh": -0.18, "parting_Ta1–Br2_Å": 4.45, "bonded": "Ta to 1 N and 4 Ta; Br to 1 Ta; N to 2 Ta"}}, "at_the_top": {"bonds_to_the_slab_Å": {"Ta1–N(s)": [2.03], "Ta1–Ta(s)": [2.68, 2.84, 3.27, 3.3], "N4–Ta(s)": [2.16, 2.34]}, "own_bonds_Å": {"Br2–H3": 1.46, "Ta1–N4": 2.02, "N4–H5": 1.03}, "bader_charge_e": -0.3, "bader_charges_e": {"Ta1": 0.86, "Br2": -0.16, "H3": 0.11, "N4": -1.48, "H5": 0.37}, "work_function_eV": {"clean": 4.28, "with_it": 3.48}, "d_band_centre_of_the_bonded_atoms_when_clean_eV": 0.9, "largest_move_of_a_slab_atom_Å": 0.2, "wavenumbers_cm-1": "46i 36 64 93 121 174 246 257 326 454 522 667 735 2208 3319", "structure_Å": "Ta1 0.00 0.00 1.21; Br2 3.10 0.09 2.30; H3 3.35 1.16 3.26; N4 -1.40 1.43 0.92; H5 -2.08 1.73 1.64; Ta(s) 0.85 0.31 -1.32; Ta(s) -2.61 0.30 -0.74; Ta(s) -0.54 -2.20 -0.51; Ta(s) -0.48 2.79 -0.47; N(s) 1.25 -1.23 0.17"}}, "run_times": ["a search for a fragment's poses with the learned potential PET-MAD (101 atoms): 1,113 s on 16 vCPUs (Intel Xeon).", "a search for a step's saddles with the learned potential PET-MAD (101 atoms): 2,911 s on 16 vCPUs (Intel Xeon).", "rev-vdW-DF2 search for a saddle and its ends in our DFT code, with the learned potential PET-MAD choosing the steps, 2 runs (101 atoms): 736 to 12,882 s each on 16 vCPUs (AMD EPYC).", "rev-vdW-DF2 relaxation of a slab in our DFT code (96 atoms): 72 s on 16 vCPUs (AMD EPYC).", "rev-vdW-DF2 single point on a slab in our DFT code, with a search for lower electronic states, 3 runs (96 to 101 atoms): 88 to 746 s each on 16 vCPUs (AMD EPYC, Intel Xeon).", "r²SCAN+rVV10 single point on a slab in our DFT code, with a search for lower electronic states, 2 runs (96 to 101 atoms): 238 to 280 s each on 16 vCPUs (AMD EPYC).", "optB88-vdW single point on a slab in our DFT code, with a search for lower electronic states, 2 runs (96 to 101 atoms): 127 to 154 s each on 16 vCPUs (AMD EPYC, Intel Xeon).", "RPBE single point on a slab in our DFT code, with a search for lower electronic states, 2 runs (96 to 101 atoms): 103 to 244 s each on 16 vCPUs (Intel Xeon).", "searches for saddles and their ends with a learned potential, and not DFT (101 atoms): 39 s on one shared H100.", "rev-vdW-DF2 force constants of an adsorbate by finite differences in our DFT code (101 atoms): 1,529 s on 16 vCPUs (Intel Xeon)."]}